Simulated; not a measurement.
{"formula": "V2Re", "space_group": "I4/mmm", "property": "orbital make-up of the electronic states", "method": {"name": "r²SCAN, with Löwdin's projections of the states", "program": "our DFT code", "known_error": "In our tests on 61 crystals, our DFT code and VASP agreed within 0.05 eV on a centre and 1 point on a share nine times in ten, but another choice of orbitals often changes a share by 10 to 60% of itself, and typically moves a centre by 0.1 eV, or by 0.3 for an early metal's d and 0.7 for a metal's p."}, "notes": ["Our DFT code projects the states on free atoms' orbitals, made orthogonal by Löwdin's method, and our own script averages over energy, so counts and shares are approximate.", "A shell's centre is the mean energy of the middle 80% of its filled states, over all its element's atoms, and its marks are the means around their 10% and 90% points. Its count includes its share of the bonds, so a formally empty shell has one too.", "Energies are from the Fermi level, and states are counted down to −12 eV, or −17 for V 3d. A shell may have gaps between its marks, so its centre is a mean and needn't be a level. Weight in a distant band can pull a mark far out, and the centre too.", "Densities of states are of both spins, and are converged to about 5%, except beside narrow peaks and in dips. Those at the Fermi level are averaged over about 0.1 eV, so beside a steep edge they take in its tail.", "The rest of the states lies in shells that aren't named, such as most elements' outer s, or in no orbital, as between the atoms. Most metals' empty p shells aren't projected on, so their neighbours' counts and shares take in part of that weight.", "These states are calculated without spin–orbit coupling, which would split Re 5d."], "structure": {"cell": {"a": 3.003, "c": 9.017}, "sites": [["V", "4e", 0, 0, 0.3339], ["Re", "2a", 0, 0, 0]], "relaxed_in": "r²SCAN", "starting_structure": "a calculated one from the Open Quantum Materials Database"}, "values": {"filled_shells": {"V 3d": {"electrons_per_atom": 3.9, "centre_eV": -1.8, "lower_mark_eV": -4.0, "upper_mark_eV": -0.5}, "Re 5d": {"electrons_per_atom": 6.0, "centre_eV": -2.8, "lower_mark_eV": -4.5, "upper_mark_eV": -1.0}}, "states_at_the_fermi_level_per_eV_per_atom": 0.44, "mean_states_per_eV_per_atom_in_ranges_from_the_fermi_level": {"−1.5 to 0 eV": 1.26, "−0.3 to 0 eV": 0.56, "0 to 0.3 eV": 0.37, "0 to 1.5 eV": 0.63}, "shares_at_the_fermi_level_percent": {"V 3d": 66, "Re 5d": 12, "the rest": 23}, "states_at_the_fermi_level_per_eV_per_atom_of_its_element": {"V 3d": 0.43, "Re 5d": 0.15}}, "ground_state": {"method": "r²SCAN", "program": "our DFT code", "energy_above_hull_meV_per_atom": 0, "magnetic_order": "none"}, "notes_on_the_results": {"notes": ["Within 1.5 eV of the Fermi level the density of states, per eV and atom and averaged over about 0.1 eV, is highest (1.84) at −0.90 eV. It stays above half of that from −2.78 to −0.43 eV, which reaches beyond those 1.5 eV. Within 1.5 eV of the Fermi level it is lowest (0.36) at +0.20 eV."]}, "run_times": {"this_property": ["Our DFT code, r²SCAN single point with density of states (3 atoms, 12×12×12 k-mesh, 23×23×23 k-mesh for the density of states): 32 s on 4 vCPUs (Intel Xeon)."]}}